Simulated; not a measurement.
{"material": "Im-3m Cr(100) on P6₃/mmc BaAgP(10-10)", "family": "metals on semiconductors and insulators", "design": {"substrate": "BaAgP", "film": "Cr", "fit": 1}, "method": "One abrupt interface between two stoichiometric slabs in vacuum, at 0 K, with the film strained to the substrate. Indices are on the axes of each space group's standard setting. Each crystal was relaxed beforehand in r²SCAN+rVV10 in VASP. The learned potential PET-MAD ranked its faces and endings, and with D3 chose the arrangement, and but for magnetic metals and some other magnets set the film's thinning and inner displacements and each slab's far face, which DFT holds as they are. r²SCAN+rVV10 in our DFT code (PAW, 480 eV, dipole correction) relaxed up to 6 Å on each side of the interface, and the same atoms of each slab alone, for up to three pairs of endings. The values are those of the pair with the highest work of separation less the cost of its two cuts, which is the potential's less what the bare slabs gain in DFT. Band edges are those of the unstrained bulk crystals in HSE06, plus any spin–orbit shift from r²SCAN in VASP, lined up by the atoms' potentials in each slab's middle, and followed to the interface along any field there.", "check_against_measurements": {"summary": "The barriers were compared with published measurements on 249 pairs, whatever face was measured and with a pair's two barriers related by its measured gap, and were 0.45 eV off for electrons and 0.53 for holes (root mean square), with the largest misses on wide gaps. Their differences between two substrates under one metal beat predicting none, though for electrons only narrowly without the gaps of over 5 eV, but those between two metals on one substrate didn't: they were 0.44 eV off against 0.38, though 70% of those measured at 0.2 eV or more had the right sign. The works were compared with those of 62 pairs, mostly from liquid drops on ceramics or glass and then raised by 28% (the median by which the solid metals' calculated surface energies exceed their liquids' measured surface tensions), and were 0.76 J/m² too high on average, most of all on nitrides, SiC and diamond, and their differences were worse than predicting none (1.04 against 0.54 J/m²). The dipole is unchecked. Where two metals' barriers were calculated to differ by 0.65 eV or more, the measured difference was typically a third of that, so a ranking of metals is the calculation's, and may not hold in real contacts. The 25 electron barriers that were calculated at 0.6 eV or less, with 1.5 eV or more for holes, were 0.5 eV too low on average. About a fifth of the library was added after this comparison: most of its magnets, ordered alloys and semimetals, every crystal of over 24 atoms, and those with Pr, Nd or a noble gas. Eleven electron barriers with those metals, seven of them Cr's, were then 0.77 eV off, or 0.43 without Cr on BN, which was 2.2 eV too low. Three more were stopped unfinished.", "properties": {"electron barrier": {"bar": "missed, with an error in a change of substrate of 0.63 eV, against a bar of 0.40 and 1.31 for predicting no change", "least_change_taken_as_resolved": "0.65 eV"}, "hole barrier": {"bar": "missed, with an error in a change of substrate of 0.80 eV, against a bar of 0.40 and 1.71 for predicting no change", "least_change_taken_as_resolved": "0.8 eV"}}, "failed": {"a barrier's change between two metals on one substrate": "an error of 0.44 eV, against a bar of 0.40 and 0.38 for predicting no change", "work of separation": "an error in a change of 1.04 J/m², against a bar of 0.45 and 0.54 for predicting no change"}}, "known_limit": "Against measurements of liquid metals on crystals with a gap, this method's works of separation did worse than predicting no change. They are those of ideal, clean faces, and can be many times the measured ones, above all on diamond, SiC and nitrides.", "warnings": ["r²SCAN makes chromium's moments several times too large, and its real order is a spin-density wave, so these values needn't be real chromium's.", "Chromium's calculated lattice constant is 2.3% over the measured one, so the strains aren't real chromium's.", "Nothing tests how far the two crystals would react in time, or whether this interface could be grown. Other faces, endings or oxygen contents can give very different values."], "caution": "Some of these results are doubtful; see the notes after them.", "substrate": {"formula": "BaAgP", "space_group": "P6_3/mmc", "lattice_lengths_A": [4.484, 4.484, 8.865], "face": "(10-10)", "cells_in_the_ending": 1, "outer_planes_before_relaxing": "Ag, P at 1.3 Å, Ba₂ at 2.6 Å", "on_the_relaxed_bare_face": "each element's outermost atom lies at a depth of 0.0 Å for Ag, 0.9 Å for P and 2.2 Å for Ba", "hse06_gap_eV": 0.73, "r2scan_rvv10_gap_without_spin_orbit_coupling_eV": 0.39, "spin_orbit_coupling_included": true, "bare_ionisation_energy_eV": 3.65, "bare_electron_affinity_eV": 2.92}, "film": {"formula": "Cr", "space_group": "Im-3m", "lattice_lengths_A": [2.951, 2.951, 2.951], "face": "(100)", "cells_in_the_ending": 1, "outer_planes_before_relaxing": "Cr, Cr at 1.5 Å, Cr at 3.0 Å", "space_group_note": "The group is that without the spins. The cell was relaxed in a magnetic order of lower symmetry.", "note": "The lattice lengths are the unstrained crystal's, and the bare levels the strained film's.", "bare_work_function_eV": 3.84}, "fit": "9 cells of Cr(100) on 2 of BaAgP(10-10), with [001] along [0001], in 79.5 Å² and 144 atoms; the film is strained by +1.3% and +0.1% in the plane and −0.8% along its normal", "values": {"electron_barrier_eV": 0.49, "hole_barrier_eV": 0.25, "work_of_separation_J_per_m2": 1.87, "shortest_distance_across_A": 2.37, "interface_dipole_eV": 0.43}, "standard_errors": {"electron_barrier_eV": 0.2, "hole_barrier_eV": 0.2, "interface_dipole_eV": 0.2}, "definitions": {"electron_barrier_eV": "The substrate's conduction edge less the Fermi level.", "hole_barrier_eV": "The Fermi level less the substrate's valence edge.", "work_of_separation_J_per_m2": "The energy to part the interface into two relaxed slabs, with the film still strained.", "shortest_distance_across_A": "The shortest distance between an atom of the substrate and one of the film.", "interface_dipole_eV": "How far joining raises the film's levels against the substrate's, from where a common vacuum level puts them.", "standard_errors": "Rough allowances for tied endings, a field in a slab, charge in r²SCAN's bands or a semimetal's gap on the k-mesh. They aren't statistical, and leave out the method's own error."}, "search": ["the learned potential PET-MAD, with D3's dispersion, relaxed 32 placings, and has a work of separation of 2.57 J/m² for this one", "BaAgP ends, before relaxing and in one cell of its face, in Ag, P at 1.3 Å, Ba₂ at 2.6 Å", "Cr ends, before relaxing and in one cell of its face, in Cr, Cr at 1.5 Å, Cr at 3.0 Å", "the potential has no spin, and was given V in place of Cr", "in the search, magnetic Cr kept its bulk's structure throughout"], "other_endings": [], "bonding": "shortest distance across 2.37 Å (Cr–P, the film's atom first); contacts within 1.17 times their covalent radii and 0.7 Å of both atoms' shortest: Cr–P 12.6 per nm² at 2.37–2.60 Å, Cr–Ag 12.6 per nm² at 2.72–3.31 Å, Cr–Ba 1.3 per nm² at 3.49 Å", "magnetism": ["bulk Cr is antiferromagnetic, with 2.7 µB on Cr, which came lowest from 3 collinear starts in VASP's r²SCAN before it was relaxed, by 293 meV for each magnetic atom; longer and non-collinear orders weren't tried, and the real crystal's may differ", "in our DFT code's spheres, which differ from VASP's, its magnetic atoms nearest the interface have 2.7 to 3.3 µB on Cr, against 3.3 µB on Cr at the bare face; inside the slab they have 2.6 µB on Cr", "Cr's cells are counted as magnetic ones, and its slab's moments needn't cancel", "with spins started as in the bulk, the joined cell has −0.5 µB, and its parts 0.0"], "moments_of_the_structures_atoms_bohr_magnetons": [-0.0, -0.0, -0.0, -0.0, -0.0, -0.0, -0.0, -0.0, -0.0, -0.0, -0.0, -0.0, -0.0, -0.0, -0.0, -0.0, -0.0, -0.0, -0.0, -0.0, -0.0, -0.0, -0.0, -0.01, -0.0, -0.0, -0.0, -0.0, 0.0, -0.03, -0.01, 0.01, 0.04, 0.03, -0.11, 0.03, -0.0, -0.0, -0.0, -0.0, -0.0, -0.0, -0.0, -0.0, -0.0, -0.0, -0.0, -0.0, -0.0, -0.0, -0.0, -0.0, -0.0, -0.0, -0.0, -0.0, -0.0, -0.0, -0.0, -0.01, -0.01, -0.0, -0.0, -0.0, 0.0, -0.01, -0.01, 0.01, 0.03, 0.02, -0.12, 0.05, -3.3, 2.67, -2.5, 2.56, -2.55, 2.56, -2.56, 3.02, -3.3, 2.67, -2.5, 2.56, -2.55, 2.56, -2.59, 3.12, -3.3, 2.67, -2.5, 2.56, -2.56, 2.56, -2.59, 2.96, -3.3, 2.67, -2.5, 2.56, -2.55, 2.56, -2.56, 3.31, -3.3, 2.67, -2.48, 2.56, -2.52, 2.56, -2.41, 2.95, -3.3, 2.67, -2.5, 2.56, -2.55, 2.56, -2.58, 2.96, -3.3, 2.67, -2.5, 2.56, -2.55, 2.57, -2.58, 2.98, -3.3, 2.67, -2.5, 2.56, -2.55, 2.56, -2.58, 2.91, -3.3, 2.67, -2.48, 2.56, -2.51, 2.55, -2.41, 2.71], "structure": {"cell_A": [[0.0, 8.865, 0.0], [-8.967, 0.0, 0.0], [0.0, 0.0, 50.4]], "symbols": "Ag P Ba Ba Ag P Ag P Ba Ba Ag P Ag P Ba Ba Ag P Ag P Ba Ba Ag P Ag P Ba Ba Ag P Ag P Ba Ba P Ag Ag P Ba Ba Ag P Ag P Ba Ba Ag P Ag P Ba Ba Ag P Ag P Ba Ba Ag P Ag P Ba Ba Ag P Ag P Ba Ba P Ag Cr Cr Cr Cr Cr Cr Cr Cr Cr Cr Cr Cr Cr Cr Cr Cr Cr Cr Cr Cr Cr Cr Cr Cr Cr Cr Cr Cr Cr Cr Cr Cr Cr Cr Cr Cr Cr Cr Cr Cr Cr Cr Cr Cr Cr Cr Cr Cr Cr Cr Cr Cr Cr Cr Cr Cr Cr Cr Cr Cr Cr Cr Cr Cr Cr Cr Cr Cr Cr Cr Cr Cr", "substrate_atoms": 72, "positions_from_the_learned_potential_A": [[-2.24, 6.65, 7.57], [-4.48, 6.65, 8.53], [-2.24, 0.03, 9.85], [-2.24, 4.4, 9.85], [-0.0, 6.65, 11.11], [-8.97, 2.22, 11.07], [-2.24, 2.22, 12.43], [-2.24, 6.65, 12.38], [-4.48, 0.0, 13.7], [-4.48, 4.43, 13.7], [-2.24, 6.65, 15.0], [-2.24, 2.22, 15.0], [-4.48, 2.22, 16.29], [-4.48, 6.65, 16.29], [-2.24, 0.0, 17.59], [-2.24, 4.43, 17.59], [-0.0, 6.65, 18.88], [-0.0, 2.22, 18.88], [-2.24, 2.22, 20.18], [-2.24, 6.65, 20.18], [-4.48, 0.0, 21.47], [-4.48, 4.43, 21.47], [-2.24, 6.65, 22.76], [-2.24, 2.22, 22.76], [-4.48, 2.22, 24.06], [-4.48, 6.65, 24.06], [-2.24, 0.0, 25.35], [-2.24, 4.43, 25.35], [-8.95, 6.7, 26.56], [-8.97, 2.17, 26.7], [-2.23, 2.17, 27.96], [-2.26, 6.67, 27.84], [-4.49, 8.77, 29.3], [-4.41, 4.64, 29.29], [-1.69, 5.31, 31.5], [-1.68, 2.25, 30.75], [-6.72, 6.65, 7.57], [-8.97, 6.65, 8.53], [-6.72, 0.03, 9.85], [-6.73, 4.4, 9.85], [-4.49, 6.65, 11.11], [-4.48, 2.22, 11.07], [-6.72, 2.22, 12.43], [-6.73, 6.65, 12.38], [-8.97, 0.0, 13.7], [-8.97, 4.43, 13.7], [-6.73, 6.65, 15.0], [-6.73, 2.22, 15.0], [-8.97, 2.22, 16.29], [-8.97, 6.65, 16.29], [-6.73, 0.0, 17.59], [-6.73, 4.43, 17.59], [-4.48, 6.65, 18.88], [-4.48, 2.22, 18.88], [-6.73, 2.22, 20.18], [-6.73, 6.65, 20.18], [-8.97, 0.0, 21.47], [-8.97, 4.43, 21.47], [-6.73, 6.65, 22.76], [-6.73, 2.22, 22.76], [-8.97, 2.22, 24.06], [-8.97, 6.65, 24.06], [-6.73, 0.0, 25.35], [-6.73, 4.43, 25.35], [-4.49, 6.66, 26.6], [-4.49, 2.24, 26.79], [-6.74, 2.16, 28.02], [-6.7, 6.69, 27.9], [-0.08, 8.51, 29.31], [-8.9, 4.58, 29.0], [-4.65, 2.32, 31.51], [-7.56, 2.27, 30.78], [-7.64, 8.23, 42.83], [-0.17, 6.75, 41.37], [-7.64, 8.23, 39.9], [-0.17, 6.75, 38.44], [-7.64, 8.23, 36.98], [-0.17, 6.75, 35.51], [-7.64, 8.23, 34.05], [-0.17, 6.75, 32.58], [-7.64, 2.32, 42.83], [-0.17, 0.84, 41.37], [-7.64, 2.32, 39.9], [-0.17, 0.84, 38.44], [-7.64, 2.32, 36.98], [-0.17, 0.84, 35.51], [-7.64, 2.32, 34.05], [-0.17, 0.84, 32.58], [-7.64, 5.28, 42.83], [-0.17, 3.8, 41.37], [-7.64, 5.28, 39.9], [-0.17, 3.8, 38.44], [-7.64, 5.28, 36.98], [-0.17, 3.8, 35.51], [-7.64, 5.28, 34.05], [-0.17, 3.8, 32.58], [-4.65, 8.23, 42.83], [-6.15, 6.75, 41.37], [-4.65, 8.23, 39.9], [-6.15, 6.75, 38.44], [-4.65, 8.23, 36.98], [-6.15, 6.75, 35.51], [-4.65, 8.23, 34.05], [-6.15, 6.75, 32.58], [-4.65, 2.32, 42.83], [-6.15, 0.84, 41.37], [-4.65, 2.32, 39.9], [-6.15, 0.84, 38.44], [-4.65, 2.32, 36.98], [-6.15, 0.84, 35.51], [-4.65, 2.32, 34.05], [-6.15, 0.84, 32.58], [-4.65, 5.28, 42.83], [-6.15, 3.8, 41.37], [-4.65, 5.28, 39.9], [-6.15, 3.8, 38.44], [-4.65, 5.28, 36.98], [-6.15, 3.8, 35.51], [-4.65, 5.28, 34.05], [-6.15, 3.8, 32.58], [-1.66, 8.23, 42.83], [-3.16, 6.75, 41.37], [-1.66, 8.23, 39.9], [-3.16, 6.75, 38.44], [-1.66, 8.23, 36.98], [-3.16, 6.75, 35.51], [-1.66, 8.23, 34.05], [-3.16, 6.75, 32.58], [-1.66, 2.32, 42.83], [-3.16, 0.84, 41.37], [-1.66, 2.32, 39.9], [-3.16, 0.84, 38.44], [-1.66, 2.32, 36.98], [-3.16, 0.84, 35.51], [-1.66, 2.32, 34.05], [-3.16, 0.84, 32.58], [-1.66, 5.28, 42.83], [-3.16, 3.8, 41.37], [-1.66, 5.28, 39.9], [-3.16, 3.8, 38.44], [-1.66, 5.28, 36.98], [-3.16, 3.8, 35.51], [-1.66, 5.28, 34.05], [-3.16, 3.8, 32.58]], "relaxed_positions_A": [[-2.24, 6.65, 7.57], [-4.48, 6.65, 8.53], [-2.24, 0.03, 9.85], [-2.24, 4.4, 9.85], [-0.0, 6.65, 11.11], [-8.97, 2.22, 11.07], [-2.24, 2.22, 12.43], [-2.24, 6.65, 12.38], [-4.48, 0.0, 13.7], [-4.48, 4.43, 13.7], [-2.24, 6.65, 15.0], [-2.24, 2.22, 15.0], [-4.48, 2.22, 16.29], [-4.48, 6.65, 16.29], [-2.24, 0.0, 17.59], [-2.24, 4.43, 17.59], [0.0, 6.65, 18.88], [0.0, 2.22, 18.88], [-2.24, 2.22, 20.18], [-2.24, 6.65, 20.18], [-4.48, 0.0, 21.47], [-4.48, 4.43, 21.47], [-2.24, 6.65, 22.76], [-2.24, 2.22, 22.76], [-4.48, 2.22, 24.06], [-4.48, 6.65, 24.06], [-2.24, 0.0, 25.35], [-2.24, 4.43, 25.35], [-8.95, 6.7, 26.56], [-8.97, 2.18, 26.68], [-2.21, 2.16, 27.95], [-2.25, 6.67, 27.82], [-4.49, 8.76, 29.33], [-4.38, 4.63, 29.32], [-1.72, 5.31, 31.45], [-1.71, 2.26, 30.74], [-6.72, 6.65, 7.57], [-8.97, 6.65, 8.53], [-6.72, 0.03, 9.85], [-6.73, 4.4, 9.85], [-4.49, 6.65, 11.11], [-4.48, 2.22, 11.07], [-6.72, 2.22, 12.43], [-6.73, 6.65, 12.38], [-8.97, 0.0, 13.7], [-8.97, 4.43, 13.7], [-6.73, 6.65, 15.0], [-6.73, 2.22, 15.0], [-8.97, 2.22, 16.29], [-8.97, 6.65, 16.29], [-6.73, 0.0, 17.59], [-6.73, 4.43, 17.59], [-4.48, 6.65, 18.88], [-4.48, 2.22, 18.88], [-6.73, 2.22, 20.18], [-6.73, 6.65, 20.18], [-8.97, 0.0, 21.47], [-8.97, 4.43, 21.47], [-6.73, 6.65, 22.76], [-6.73, 2.22, 22.76], [-8.97, 2.22, 24.06], [-8.97, 6.65, 24.06], [-6.73, 0.0, 25.35], [-6.73, 4.43, 25.35], [-4.49, 6.66, 26.6], [-4.49, 2.23, 26.78], [-6.75, 2.15, 27.97], [-6.69, 6.7, 27.89], [-0.08, 8.48, 29.36], [-8.88, 4.59, 29.01], [-4.66, 2.32, 31.51], [-7.51, 2.25, 30.76], [-7.65, 8.23, 42.89], [-0.18, 6.75, 41.43], [-7.65, 8.23, 39.96], [-0.18, 6.75, 38.5], [-7.65, 8.23, 37.02], [-0.18, 6.75, 35.55], [-7.66, 8.22, 34.06], [-0.17, 6.75, 32.59], [-7.65, 2.32, 42.89], [-0.18, 0.84, 41.43], [-7.65, 2.32, 39.96], [-0.18, 0.84, 38.5], [-7.65, 2.32, 37.01], [-0.17, 0.84, 35.55], [-7.64, 2.32, 34.04], [-0.16, 0.84, 32.63], [-7.65, 5.27, 42.89], [-0.18, 3.8, 41.43], [-7.65, 5.27, 39.96], [-0.18, 3.8, 38.5], [-7.65, 5.27, 37.02], [-0.18, 3.8, 35.54], [-7.66, 5.28, 34.06], [-0.17, 3.79, 32.6], [-4.66, 8.23, 42.89], [-6.15, 6.75, 41.43], [-4.66, 8.23, 39.96], [-6.15, 6.75, 38.5], [-4.66, 8.23, 37.02], [-6.16, 6.75, 35.54], [-4.67, 8.23, 34.05], [-6.18, 6.76, 32.56], [-4.66, 2.32, 42.89], [-6.15, 0.84, 41.43], [-4.66, 2.32, 39.96], [-6.15, 0.84, 38.5], [-4.66, 2.32, 37.01], [-6.15, 0.84, 35.55], [-4.66, 2.32, 34.07], [-6.15, 0.78, 32.61], [-4.66, 5.27, 42.89], [-6.15, 3.8, 41.43], [-4.66, 5.27, 39.96], [-6.15, 3.8, 38.5], [-4.66, 5.28, 37.02], [-6.16, 3.8, 35.54], [-4.67, 5.29, 34.05], [-6.17, 3.85, 32.6], [-1.67, 8.23, 42.89], [-3.17, 6.75, 41.43], [-1.67, 8.23, 39.96], [-3.17, 6.75, 38.5], [-1.67, 8.23, 37.02], [-3.17, 6.75, 35.54], [-1.66, 8.22, 34.06], [-3.2, 6.78, 32.58], [-1.67, 2.32, 42.89], [-3.17, 0.84, 41.43], [-1.67, 2.32, 39.96], [-3.17, 0.84, 38.5], [-1.67, 2.32, 37.01], [-3.17, 0.84, 35.54], [-1.67, 2.32, 34.05], [-3.14, 0.81, 32.6], [-1.67, 5.27, 42.89], [-3.17, 3.8, 41.43], [-1.67, 5.27, 39.96], [-3.17, 3.8, 38.5], [-1.67, 5.27, 37.01], [-3.17, 3.8, 35.54], [-1.67, 5.28, 34.05], [-3.18, 3.82, 32.64]], "largest_force_eV_per_A": 0.078}, "notes_on_the_results": {"warnings": ["The Fermi level has reached r²SCAN's own valence band, whose carriers hold it back, so the barriers are less sure. The edges are read just behind the relaxed atoms.", "The joined cell has rearranged, moving an atom of P in BaAgP by 3.3 Å, and another search could end elsewhere.", "The crystals have begun to react or mix, and the values include that. These atoms have lost at least half of their shortest bonds to their own crystal, and are bonded to the other: 1 P of BaAgP (from Ag to Cr) and 1 Ag of BaAgP (from P to Cr)."]}, "run_times": ["structure search with the learned potential PET-MAD and D3 (144 atoms): 375 s on 16 vCPUs (AMD EPYC).", "r²SCAN+rVV10 potentials and edges of a bulk crystal in our DFT code (6 atoms): 8 s on 16 vCPUs (AMD EPYC).", "HSE06 band edges of a bulk crystal in our DFT code (6 atoms): 8 s on 16 vCPUs (AMD EPYC).", "r²SCAN+rVV10 relaxation of a slab in our DFT code, 3 runs (72 to 144 atoms): 77 to 1,397 s each on 16 vCPUs (Intel Xeon).", "r²SCAN+rVV10 single point of a slab in our DFT code (144 atoms): 973 s on 60 vCPUs (Intel Xeon).", "r²SCAN+rVV10 single point of a slab in our DFT code, 2 runs (72 atoms): 26 to 238 s each on 16 vCPUs (Intel Xeon)."]}